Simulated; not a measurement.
{"formula": "Fe2Rh5Ir2", "space_group": "P-1", "property": "altermagnetism and spin splitting", "method": {"name": "r²SCAN", "program": "dft", "known_error": "Its classing of a given order agreed with a second analysis for all 137 antiferromagnets in our tests, so it is as sure as the calculated order and structure."}, "notes": ["The values leave out spin–orbit coupling.", "The remaining notes are on the crystal's structure and ground state.", "r²SCAN puts the magnetic metals Cr, Fe and Co too low in energy beside many of their compounds, so one that has been made can seem unstable, most of all where that element is among its competing phases.", "r²SCAN can give a metal moments that are too large, or that the real one lacks, and can choose the wrong order."], "structure": {"cell": {"a": 4.627, "b": 4.63, "c": 6.013, "alpha": 74.96, "beta": 82.37, "gamma": 80.77}, "sites": [["Fe", "2i", 0.3289, 0.6689, 0.3306], ["Rh", "1a", 0, 0, 0], ["Rh", "2i", 0.1156, 0.5538, 0.7704], ["Rh", "2i", 0.4448, 0.2225, 0.1141], ["Ir", "2i", 0.2268, 0.1119, 0.5558]], "relaxed_in": "r²SCAN", "starting_structure": "a calculated one from the Alexandria database"}, "values": {"is_altermagnet": false, "largest_spin_moment_within_a_sphere_μB": 3.21}, "ground_state": {"method": "r²SCAN", "program": "dft", "energy_above_hull_meV_per_atom": 65, "magnetic_order": "antiferromagnetic"}, "notes_on_the_results": {"notes": ["In the calculated order, spins are parallel out to 3.75 Å, and opposed in 4/7 of the Fe–Fe pairs at 4.63 Å and in all at 4.66 Å. The real crystal's pattern can be another.", "It isn't an altermagnet, since a translation takes one spin's atoms to the other's, which makes the two spins' bands the same at every k-point. None of the orders that were searched is one."]}}